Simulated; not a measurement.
{"formula": "BaCu2GeS4", "space_group": "P3_121", "property": "surface energy and band edges", "of": {"face": "(1 0 -1 0)", "terminations": ["S, with Cu at 0.14 Å, S at 0.26 Å and BaGe at 0.51 Å beneath it as cut", "S, with Ge at 0.28 Å beneath it as cut"]}, "method": {"name": "r²SCAN on a slab, with HSE06 for the band edges that are marked so", "program": "dft", "known_error": "In our tests on ten faces, ionisation energies were on average 0.4 eV off in HSE06 and 0.8 in r²SCAN, and up to 1.1 and 1.7 too low (MgO), and seven faces' affinities 0.3 and 0.4 eV off on average, and up to 0.9 and 1.2; the surface energy is untested."}, "notes": ["The cut breaks 6.2 Ba–S (3.16 to 3.25 Å), 4.2 Cu–S (2.33 Å) and 2.1 Ge–S (2.24 Å) bonds per nm², for the two new faces together.", "The slab's two sides differ, so its energy and stress are their means, and any pair of numbers is in the order of the terminations.", "The slab is bare and stoichiometric. A learned potential (PET-OMat) chose its cut and starting positions, from which r²SCAN relaxed it, with its middle held. A reconstruction may have been missed.", "The remaining notes are on the crystal's structure and ground state.", "A measured crystal that otherwise matches it is reported with a distortion to a lower symmetry, which the calculated one lacks.", "r²SCAN puts Cu's and Ag's filled d levels too high, so such a compound's gap is typically 0.6 to 1.1 eV too narrow, and can close."], "structure": {"cell": {"a": 6.229, "c": 15.446}, "sites": [["Ba", "3a", 0.4318, 0, "1/3"], ["Cu", "6c", 0.0684, 0.4218, 0.4221], ["Ge", "3b", 0.2886, 0, "5/6"], ["S", "6c", 0.0461, 0.5306, 0.0528], ["S", "6c", 0.0944, 0.7632, 0.498]], "relaxed_in": "r²SCAN", "starting_structure": "a measured one from the Crystallography Open Database", "slab": {"atoms": 72, "thickness_A": 16.2, "surface_cell": {"a": 6.23, "b": 15.45, "gamma": 90.0}}}, "values": {"mean_surface_energy_J_per_m2": 0.57, "ionisation_energy_eV": [4.7, 4.77], "electron_affinity_eV": [3.25, 3.31], "ionisation_energy_hse06_eV": [5.3, 5.36], "electron_affinity_hse06_eV": [2.91, 2.97], "mean_tensile_surface_stress_averaged_over_directions_N_per_m": 0.2, "outer_atoms_move_out_from_slab_middle_A": [{"S": 0.0}, {"S": 0.04}]}, "ground_state": {"method": "r²SCAN", "program": "dft", "energy_above_hull_meV_per_atom": 0, "magnetic_order": "none"}, "notes_on_the_results": {"notes": ["Another cut of this face gives 0.58 J/m², as the mean of its two sides.", "Another cut of this face gives 0.62 J/m².", "The remaining notes are on the crystal's structure and ground state.", "The crystal's relaxation began in space group P3_1 with 24 atoms in the primitive cell, and ended within 0.03 Å of the higher symmetry of space group P3_121."]}, "run_times": {"this_property": ["The learned potential PET-OMat, first guess at the structure, which DFT may not use (24 atoms): 10 s on 4 vCPUs (AMD EPYC).", "The learned potential PET-OMat, screening and relaxations of candidate slabs, 4 runs: from 86 s (at most 128 atoms, 1 face) to 7.3 min (at most 128 atoms, 13 faces) on 16 vCPUs (AMD EPYC), summing to 16 min.", "r²SCAN relaxation in a fixed cell, 10 runs (cell with vacuum): from 38 s (48 atoms, 6 k-points, 5 steps) to 6.0 min (144 atoms, 4 k-points, 7 steps) on 16 vCPUs (AMD EPYC), summing to 20 min.", "r²SCAN single point, 22 runs: from 20 s (72 atoms, 2 k-points, cell with vacuum) to 9.3 min (144 atoms, 18 k-points, cell with vacuum) on 16 vCPUs, summing to 42 min.", "r²SCAN single point, 4 runs: from 28 s (24 atoms, 40 k-points) to 42 s (48 atoms, 2 k-points, cell with vacuum) on 4 vCPUs (AMD EPYC), summing to 2.3 min.", "r²SCAN single point with band energies, 5 runs (cell with vacuum): from 2.5 min (72 atoms, 8 k-points, bands at 14 k-points) to 8.0 min (144 atoms, 5 k-points, bands at 11 k-points) on 16 vCPUs (AMD EPYC), summing to 22 min.", "r²SCAN single point with band energies (24 atoms, 36 k-points, bands at 1 k-point): 14 s on 4 vCPUs (AMD EPYC).", "HSE06 single point with band energies (24 atoms, 36 k-points, bands at 1 k-point): 1.9 min on 16 vCPUs (AMD EPYC).", "HSE06 single point, 4 runs (cell with vacuum): from 63 s (48 atoms, 2 k-points) to 9.1 min (96 atoms, 3 k-points) on 16 vCPUs (AMD EPYC), summing to 14 min.", "Together these used 31 vCPU-hours.", "These runs were for 5 cuts of its faces together."]}}